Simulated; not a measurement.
{"formula": "Zr2Co2In", "space_group": "P4/mbm", "property": "dilute substitutional solute", "of": {"solute": "Si"}, "method": {"name": "r²SCAN supercell, relaxed in a fixed cell and corrected for its strain", "program": "dft", "known_error": "In pure non-magnetic metals, plain r²SCAN missed 22 measured heats of solution by 0.13 eV on average and up to 0.5, 32 changes of volume by 0.6 Å³ and up to 3.8, with transition metals' the worst, and 18 bindings with a vacancy by 0.07 eV and up to 0.2, and all three heats at saturation were 0.3 to 0.7 eV too high; no compound was checked; no magnet was checked in this functional."}, "notes": ["One atom of Si took the place of one of Co or In or Zr in an antiferromagnetic supercell of 60 atoms that repeats every 10.2 Å, and the atoms were relaxed in the fixed cell. Each of three unlike sites was calculated.", "The remaining notes are on the crystal's structure and ground state.", "r²SCAN puts the magnetic metals Cr, Fe and Co too low in energy beside many of their compounds, so one that has been made can seem unstable, most of all where that element is among its competing phases.", "r²SCAN can give a metal moments that are too large, or that the real one lacks, and can choose the wrong order."], "structure": {"cell": {"a": 7.23, "c": 3.336}, "sites": [["Zr", "4g", 0.1738, 0.6738, 0], ["Co", "4h", 0.3826, 0.8826, 0.5], ["In", "2b", 0, 0, 0.5]], "relaxed_in": "r²SCAN", "starting_structure": "a calculated one from the Materials Project"}, "values": {"replaces": "Co", "heat_of_solution_from_its_element_eV": -1.34, "chemical_potential_of_the_replaced_atom_for_that_heat_from_its_element_eV": -0.11, "heat_of_solution_at_saturation_eV": 0.47, "change_of_volume_Å3_per_solute_atom": 2.9}, "ground_state": {"method": "r²SCAN", "program": "dft", "energy_above_hull_meV_per_atom": 1, "magnetic_order": "antiferromagnetic"}, "notes_on_the_results": {"notes": ["Its heat of solution on Co is −1.34 eV, counted from Si (space group Fd-3m), so dissolving it gives off heat. That is for the growth of the host that favours the solute most, with a chemical potential, counted from the element at 0 K, of −0.11 eV for Co, in equilibrium with solid ZrCo from the Materials Project, solid Co₂ZrIn from the Materials Project and solid Zr₅Co₂In₄ (structure by analogy). The heat would be −0.47 eV on In and 0.91 eV on Zr, in the growth that favours each. At saturation the heat on Co is 0.47 eV, with chemical potentials, counted from the elements at 0 K, of −1.80 eV for Si and −0.11 eV for Co, in equilibrium with solid ZrCo from the Materials Project, solid Co₂ZrIn from the Materials Project, solid Zr₅Co₂In₄ (structure by analogy) and solid ZrCoSi from the Materials Project. That heat depends on how stable solid Zr₅Co₂In₄ really is, for which only a predicted structure was used. The higher the heat at saturation, the less dissolves.", "With the Si on Co, relaxing moves the nearest atoms: 1 Co by 0.05 Å inwards; 6 Zr by 0.05 Å outwards on average. The Si stays on the site, and as nearest neighbours has 1 Co at 2.35 Å and 6 Zr at 2.75 to 2.78 Å. By the cell's stress and the host's bulk modulus, each atom of Si would swell the crystal by 2.9 Å³, or 17% of a mean atom's volume. The Si itself has next to no moment. The cell has a net moment of 0.69 μB.", "On In the Si would change the volume by −8.5 Å³, and has 4 Co at 2.86 Å, 8 Zr at 3.06 Å and 2 In at 3.40 Å. On Zr it would change the volume by −8.5 Å³, and has 6 Co at 2.45 to 2.59 Å and 4 In at 3.23 Å.", "No site between the atoms was calculated. Each cell was relaxed again after the Si had been pushed 0.3 Å off its place, so that no symmetry could hold it. That gained no more than 0.02 eV. A lower form may still have been missed. Zero-point motion and the entropy of vibrations are left out."]}, "run_times": {"this_property": ["Choice of a supercell: 2 s on 16 vCPUs (Intel Xeon).", "r²SCAN single point, 6 runs (spin-polarised): from 21 s (10 atoms, 882 k-points) to 6.2 min (60 atoms, 147 k-points) on 16 vCPUs, summing to 19 min.", "r²SCAN relaxation in a fixed cell, 9 runs (60 atoms, 16 k-points, spin-polarised): from 71 s (3 steps) to 3.7 min (5 steps) on 16 vCPUs, summing to 19 min.", "Together these used 10 vCPU-hours.", "Its runs, timed or not, include those on the perfect crystal, but not any shared ones behind its elements' energies and its competing phases."]}}